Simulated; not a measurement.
{"series": "AlN with 4 Li on cation sites and 4 X on cation sites, in a cell of 48 formula units, stress-free", "what_changes": "the element X", "about": "These values are gathered from the members' own records, and the series may have further members that aren't given here. A pair of members is compared in the methods that have both. The methods disagree on it if two put it in opposite orders, each by more than any stated margin, and it's otherwise too close to tell if one is within that margin. Signs are counted likewise. A percentage is null where the mean size is within the margin. Agreement between methods doesn't show that they're right.", "quantities": [{"quantity": "the rock salt phase's energy over the wurtzite phase's, in meV per formula unit", "methods_and_checks": ["DFT, from structures that the learned potential PET-MAD proposed. Each semilocal functional has its own relaxations, and any other method is a single point on those of r²SCAN+rVV10. Rock salt's cations are always quasi-random. The nearest checks against measurements follow, for r²SCAN+rVV10. The dopant's share past which rock salt is lower than wurtzite, against where it first appears in films: 33% off on 4 values (mark 25%). This missed our marks. It's 49% against 35 to 40% in AlScN, 37% against 58% in ZnMgO, and 19% against 30% in AlCrN."], "members": [{"member": "Ta", "r²SCAN+rVV10": 98.9, "r²SCAN": 141.3, "PBEsol": 21.3, "LDA": 2.3, "HSE06": 93.6}, {"member": "V", "note": "Its own record lists a doubt. The search for electronic states lowered the wurtzite phase by 0.15 eV a cell in HSE06. The lower energy is used, but the atoms weren't relaxed again in that state. In r²SCAN+rVV10 the wurtzite phase has almost no gap, for which the run's four k-points are few.", "r²SCAN+rVV10": 103.9, "r²SCAN": 145.7, "PBEsol": 25.2, "LDA": 2.3, "HSE06": 108.1}, {"member": "P", "r²SCAN+rVV10": 221.9, "r²SCAN": 263.1, "PBEsol": 127.6, "LDA": 107.8, "HSE06": 215.3}], "agreement": {"margin": 2.0, "all methods": {"on_each_member's_sign": {"agree": 3, "disagree": 0}, "on_each_pair's_order": {"agree": 2, "disagree": 0, "too_close_to_tell": 1}}, "r²SCAN against r²SCAN+rVV10": {"on_each_member's_sign": {"agree": 3, "disagree": 0}, "on_each_pair's_order": {"agree": 3, "disagree": 0}, "mean_difference": 41.8, "mean_absolute_difference_as_percent_of_the_mean_size": 29.5, "mean_absolute_difference_in_changes_between_members_as_percent_of_their_mean_size": 1.0}, "PBEsol against r²SCAN+rVV10": {"on_each_member's_sign": {"agree": 3, "disagree": 0}, "on_each_pair's_order": {"agree": 3, "disagree": 0}, "mean_difference": -83.5, "mean_absolute_difference_as_percent_of_the_mean_size": 59.0, "mean_absolute_difference_in_changes_between_members_as_percent_of_their_mean_size": 13.6}, "LDA against r²SCAN+rVV10": {"on_each_member's_sign": {"agree": 3, "disagree": 0}, "on_each_pair's_order": {"agree": 2, "disagree": 0, "too_close_to_tell": 1}, "mean_difference": -104.0, "mean_absolute_difference_as_percent_of_the_mean_size": 73.5, "mean_absolute_difference_in_changes_between_members_as_percent_of_their_mean_size": 14.2}, "HSE06 against r²SCAN+rVV10": {"on_each_member's_sign": {"agree": 3, "disagree": 0}, "on_each_pair's_order": {"agree": 3, "disagree": 0}, "mean_difference": -2.57, "mean_absolute_difference_as_percent_of_the_mean_size": 3.8, "mean_absolute_difference_in_changes_between_members_as_percent_of_their_mean_size": 8.8}}}, {"quantity": "the wurtzite phase's gap, in eV", "methods_and_checks": ["DFT, from structures that the learned potential PET-MAD proposed. Each semilocal functional has its own relaxations, and any other method is a single point on those of r²SCAN+rVV10. The gap counts a defect's level. The nearest checks against measurements follow. The HSE06 gap, against AlScN, AlBN, AlYN and ZnMgO films: 12% off on 13 values (mark 10%); the changes are 39% off; 7 of 8 go the right way. This missed our marks."], "members": [{"member": "Ta", "r²SCAN+rVV10": 1.11, "r²SCAN": 1.13, "PBEsol": 0.88, "LDA": 0.84, "HSE06": 1.87}, {"member": "V", "note": "Its own record lists a doubt. The search for electronic states lowered the wurtzite phase by 0.15 eV a cell in HSE06. The lower energy is used, but the atoms weren't relaxed again in that state. In r²SCAN+rVV10 the wurtzite phase has almost no gap, for which the run's four k-points are few.", "r²SCAN+rVV10": 0.01, "r²SCAN": 0.01, "PBEsol": 0.01, "LDA": 0.01, "HSE06": 0.64}, {"member": "P", "r²SCAN+rVV10": 1.88, "r²SCAN": 1.89, "PBEsol": 1.4, "LDA": 1.48, "HSE06": 2.71}], "agreement": {"margin": 0.03, "all methods": {"on_each_member's_sign": {"agree": 2, "disagree": 0, "too_close_to_tell": 1}, "on_each_pair's_order": {"agree": 3, "disagree": 0}}, "r²SCAN against r²SCAN+rVV10": {"on_each_member's_sign": {"agree": 2, "disagree": 0, "too_close_to_tell": 1}, "on_each_pair's_order": {"agree": 3, "disagree": 0}, "mean_difference": 0.01, "mean_absolute_difference_as_percent_of_the_mean_size": 1.0, "mean_absolute_difference_in_changes_between_members_as_percent_of_their_mean_size": 1.1}, "PBEsol against r²SCAN+rVV10": {"on_each_member's_sign": {"agree": 2, "disagree": 0, "too_close_to_tell": 1}, "on_each_pair's_order": {"agree": 3, "disagree": 0}, "mean_difference": -0.237, "mean_absolute_difference_as_percent_of_the_mean_size": 23.7, "mean_absolute_difference_in_changes_between_members_as_percent_of_their_mean_size": 25.7}, "LDA against r²SCAN+rVV10": {"on_each_member's_sign": {"agree": 2, "disagree": 0, "too_close_to_tell": 1}, "on_each_pair's_order": {"agree": 3, "disagree": 0}, "mean_difference": -0.223, "mean_absolute_difference_as_percent_of_the_mean_size": 22.3, "mean_absolute_difference_in_changes_between_members_as_percent_of_their_mean_size": 21.4}, "HSE06 against r²SCAN+rVV10": {"on_each_member's_sign": {"agree": 2, "disagree": 0, "too_close_to_tell": 1}, "on_each_pair's_order": {"agree": 3, "disagree": 0}, "mean_difference": 0.74, "mean_absolute_difference_as_percent_of_the_mean_size": 74.0, "mean_absolute_difference_in_changes_between_members_as_percent_of_their_mean_size": 10.7}}}, {"quantity": "the barrier to uniform reversal by the layered hexagonal structure, in meV per formula unit", "methods_and_checks": ["DFT, from structures that the learned potential PET-MAD proposed. Each semilocal functional has its own relaxations, and any other method is a single point on those of r²SCAN+rVV10. A barrier is its top over the starting state, so it leaves out the larger climb from any lower structure on the way. Barriers have no measured values. The nearest checks against measurements follow, for r²SCAN+rVV10. The steepest slope of a uniform reversal's energy against its polarisation, in stress-free cells, against alloy films' coercive fields: 4.0 times as large on 9 values (mark 50%). This missed our marks. In clamped AlScN it's 6 times. Films switch by nuclei and moving walls. That slope's relative changes, against those of coercive fields: the changes are 39% off; 12 of 14 go the right way. This met our marks."], "members": [{"member": "Ta", "r²SCAN+rVV10": 79.8, "r²SCAN": 89.2, "PBEsol": 55.3, "LDA": 49.8, "HSE06": 77.4}, {"member": "V", "note": "Its own record lists a doubt. The search for electronic states lowered the wurtzite phase by 0.15 eV a cell in HSE06. The lower energy is used, but the atoms weren't relaxed again in that state. In r²SCAN+rVV10 the wurtzite phase has almost no gap, for which the run's four k-points are few. In r²SCAN+rVV10 the top of the route by the layered hexagonal structure has almost no gap, for which the run's four k-points are few.", "r²SCAN+rVV10": 83.4, "r²SCAN": 92.4, "PBEsol": 59.2, "LDA": 53.6, "HSE06": 86.9}, {"member": "P", "r²SCAN+rVV10": 160.6, "r²SCAN": 170.1, "PBEsol": 127.6, "LDA": 121.9, "HSE06": 157.7}], "agreement": {"margin": 2.0, "all methods": {"on_each_member's_sign": {"agree": 3, "disagree": 0}, "on_each_pair's_order": {"agree": 3, "disagree": 0}}, "r²SCAN against r²SCAN+rVV10": {"on_each_member's_sign": {"agree": 3, "disagree": 0}, "on_each_pair's_order": {"agree": 3, "disagree": 0}, "mean_difference": 9.3, "mean_absolute_difference_as_percent_of_the_mean_size": 8.6, "mean_absolute_difference_in_changes_between_members_as_percent_of_their_mean_size": 0.6}, "PBEsol against r²SCAN+rVV10": {"on_each_member's_sign": {"agree": 3, "disagree": 0}, "on_each_pair's_order": {"agree": 3, "disagree": 0}, "mean_difference": -27.2, "mean_absolute_difference_as_percent_of_the_mean_size": 25.2, "mean_absolute_difference_in_changes_between_members_as_percent_of_their_mean_size": 10.9}, "LDA against r²SCAN+rVV10": {"on_each_member's_sign": {"agree": 3, "disagree": 0}, "on_each_pair's_order": {"agree": 3, "disagree": 0}, "mean_difference": -32.8, "mean_absolute_difference_as_percent_of_the_mean_size": 30.4, "mean_absolute_difference_in_changes_between_members_as_percent_of_their_mean_size": 11.0}, "HSE06 against r²SCAN+rVV10": {"on_each_member's_sign": {"agree": 3, "disagree": 0}, "on_each_pair's_order": {"agree": 3, "disagree": 0}, "mean_difference": -0.6, "mean_absolute_difference_as_percent_of_the_mean_size": 2.7, "mean_absolute_difference_in_changes_between_members_as_percent_of_their_mean_size": 7.9}}}, {"quantity": "the barrier on the lowest free path found, in meV per formula unit", "methods_and_checks": ["DFT, from structures that the learned potential PET-MAD proposed. Each semilocal functional has its own relaxations, and any other method is a single point on those of r²SCAN+rVV10. A barrier is its top over the starting state, so it leaves out the larger climb from any lower structure on the way. On a free path the rows of atoms needn't reverse in step, so its barrier depends on the cell's size. The main method is r²SCAN+rVV10. The other methods have only the saddle that is highest in the main one. Barriers have no measured values. The nearest checks against measurements follow, for r²SCAN+rVV10. The steepest slope of a uniform reversal's energy against its polarisation, in stress-free cells, against alloy films' coercive fields: 4.0 times as large on 9 values (mark 50%). This missed our marks. In clamped AlScN it's 6 times. Films switch by nuclei and moving walls. That slope's relative changes, against those of coercive fields: the changes are 39% off; 12 of 14 go the right way. This met our marks."], "members": [{"member": "Ta", "r²SCAN+rVV10": 57.8, "r²SCAN": 54.7, "PBEsol": 57.5, "HSE06": 54.6}, {"member": "V", "note": "Its own record lists a doubt. The search for electronic states lowered the wurtzite phase by 0.15 eV a cell in HSE06. The lower energy is used, but the atoms weren't relaxed again in that state. In r²SCAN+rVV10 the wurtzite phase has almost no gap, for which the run's four k-points are few. The search for electronic states lowered the free path's top by 0.04 eV a cell in r²SCAN+rVV10 and 0.04 eV a cell in r²SCAN. The lower energy is used, but the atoms weren't relaxed again in that state. In the free path's top the DFT code warned of lost_moment and lower_state_not_reached. In r²SCAN+rVV10 the free path's top has almost no gap, for which the run's four k-points are few.", "r²SCAN+rVV10": 66.1, "r²SCAN": 63.4, "PBEsol": 63.9, "HSE06": 67.7}, {"member": "P", "r²SCAN+rVV10": 64.4, "r²SCAN": 61.5, "PBEsol": 61.6, "LDA": 63.5, "HSE06": 61.6}]}, {"quantity": "the polarisation that reverses by the layered hexagonal structure, in μC/cm²", "methods_and_checks": ["DFT, from structures that the learned potential PET-MAD proposed. Each semilocal functional has its own relaxations, and any other method is a single point on those of r²SCAN+rVV10. The nearest checks against measurements follow, for r²SCAN+rVV10. The polarisation, against the remanent one of AlScN, AlBN, AlYN, AlGdN, GaScN and ZnMgO films: 7% off on 15 values (mark 10%); the changes are 37% off; 6 of 6 go the right way. This met our marks."], "members": [{"member": "Ta", "r²SCAN+rVV10": 119.3, "r²SCAN": 119.5, "PBEsol": 117.5, "LDA": 118.8}, {"member": "V", "note": "No value, for a reason that its own record gives."}, {"member": "P", "r²SCAN+rVV10": 134.7, "r²SCAN": 134.5, "PBEsol": 133.5, "LDA": 135.4}], "agreement": {"margin": 0.3, "all methods": {"on_each_member's_sign": {"agree": 2, "disagree": 0}, "on_each_pair's_order": {"agree": 1, "disagree": 0}}, "r²SCAN against r²SCAN+rVV10": {"on_each_member's_sign": {"agree": 2, "disagree": 0}, "on_each_pair's_order": {"agree": 1, "disagree": 0}, "mean_difference": 0.0, "mean_absolute_difference_as_percent_of_the_mean_size": 0.2, "mean_absolute_difference_in_changes_between_members_as_percent_of_their_mean_size": 2.6}, "PBEsol against r²SCAN+rVV10": {"on_each_member's_sign": {"agree": 2, "disagree": 0}, "on_each_pair's_order": {"agree": 1, "disagree": 0}, "mean_difference": -1.5, "mean_absolute_difference_as_percent_of_the_mean_size": 1.2, "mean_absolute_difference_in_changes_between_members_as_percent_of_their_mean_size": 3.9}, "LDA against r²SCAN+rVV10": {"on_each_member's_sign": {"agree": 2, "disagree": 0}, "on_each_pair's_order": {"agree": 1, "disagree": 0}, "mean_difference": 0.1, "mean_absolute_difference_as_percent_of_the_mean_size": 0.5, "mean_absolute_difference_in_changes_between_members_as_percent_of_their_mean_size": 7.8}}}]}